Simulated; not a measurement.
{"formula": "Sr2AgSb", "space_group": "Fm-3m", "property": "band gap under pressure", "method": {"name": "r²SCAN+rVV10, from cells of slightly less and more volume with the shape and atoms relaxed, at 0 K", "program": "dft", "known_error": "In our tests of r²SCAN on nine mostly stiff crystals without moments, the gap's dE/d ln V was on average 1.0 eV from the measured one and its dE/dP 7 meV per GPa, though a soft crystal's error per GPa can be many times that."}, "notes": ["The slopes leave out spin–orbit coupling, which can change them."], "caution": "The crystal's structure or ground state is in some doubt; see the notes after the results.", "structure": {"cell": {"a": 7.884}, "sites": [["Sr", "8c", 0.25, 0.25, 0.25], ["Ag", "4a", 0, 0, 0], ["Sb", "4b", 0.5, 0.5, 0.5]], "relaxed_in": "r²SCAN+rVV10", "starting_structure": "a calculated one from the Alexandria database"}, "values": {"gap_slope_with_pressure_meV_per_GPa": -26.1, "gap_slope_with_log_volume_eV": 1.0, "least_direct_gap_slope_with_log_volume_eV": -1.12, "hydrostatic_bulk_modulus_GPa": 38.4}, "ground_state": {"method": "r²SCAN+rVV10", "program": "dft", "energy_above_hull_meV_per_atom": 85, "band_gap_eV": 0.26, "band_gap_with_spin_orbit_eV": 0.25, "magnetic_order": "none"}, "notes_on_the_results": {"notes": ["With 1% less and more volume (steps of 0.01 in ln V), and the shape and atoms relaxed, the pressure changes by +0.39 and −0.38 GPa, which is a bulk modulus of 38.4 GPa.", "The r²SCAN+rVV10 gap changes by −10 meV when squeezed and by +10 meV when stretched, so dE/d ln V is 1.00 eV and dE/dP is −26.1 meV per GPa.", "The least direct gap changes by +11 meV when squeezed and by −11 meV when stretched, so its dE/d ln V is −1.12 eV and its dE/dP is 29.3 meV per GPa.", "The remaining notes are on the crystal's structure and ground state.", "In r²SCAN+rVV10, a gap as narrow as this crystal's is often half the real one, or less."]}, "run_times": {"this_property": ["r²SCAN+rVV10 relaxation in a fixed cell, 3 runs (4 atoms, 7×7×7 k-mesh, 1 step): 9 s each on 4 vCPUs (Intel Xeon), summing to 27 s.", "r²SCAN+rVV10 single point with band energies, 3 runs (4 atoms, 6×6×6 k-mesh, bands at 48 k-points): 11 to 13 s each on 4 vCPUs (Intel Xeon), summing to 35 s.", "Together these used 4.1 vCPU-minutes."]}}